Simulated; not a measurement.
{"formula": "Cu2MgTiS4", "space_group": "I-42m", "property": "point defect", "of": {"defect": "Al on Mg's site"}, "method": {"name": "DD-RSH-CAM supercell at one k-point, with the atoms held where r²SCAN left them after a search in PBEsol, and corrected for its size", "program": "VASP 6.6.1, with our DFT code for the band gap and the permittivities, and pydefect 0.10.1 for the correction", "known_error": "Seventeen donors' levels were 0.19 eV from measured ones on average, but the six deeper than 0.1 eV were 0.4 off and the worst 1.7."}, "notes": ["Charges from +1 to −1 were calculated, in a supercell of 48 atoms whose images lie 10.1 Å apart. There, at one mean-value k-point, away from Γ, VASP relaxed nine defect structures with PBEsol, and then, with r²SCAN, the best at each charge that the defect held. A relaxation stops, often at its first step in the second functional, once it is predicted to gain under 4 meV more in the first or 8 meV in the second, and that gain is counted. One that runs out of steps may have up to 50 meV left. The size correction (after Kumagai and Oba) uses a static permittivity of 11.0 to 13.0 by axis.", "The remaining notes are on the crystal's structure and ground state.", "r²SCAN puts Cu's and Ag's filled d levels too high, so such a compound's gap is typically 0.6 to 1.1 eV too narrow, and can close."], "caution": "Some of these results are doubtful; see the notes after them.", "values": {"stable_charges": null, "transition_levels": null}, "structure": {"cell": {"a": 5.466, "c": 10.481}, "sites": [["Cu", "4d", 0, 0.5, 0.25], ["Mg", "2a", 0, 0, 0], ["Ti", "2b", 0, 0, 0.5], ["S", "8i", 0.2373, 0.2373, 0.3694]], "relaxed_in": "r²SCAN", "starting_structure": "a calculated one from the Alexandria database"}, "ground_state": {"method": "r²SCAN", "program": "our DFT code", "energy_above_hull_meV_per_atom": 45, "magnetic_order": "none"}, "notes_on_the_results": {"notes": ["VASP then ran DD-RSH-CAM on four of the defect's structures and on the perfect cell, with the atoms held. Those are the states that were stable in r²SCAN or might become so, and the hybrid hasn't tested any other charge. The valence-band top is the perfect cell's highest level, moved by r²SCAN's step from its k-point to the true top, and the gap of 2.6 eV is DD-RSH-CAM's by our DFT code. DD-RSH-CAM's share of exact exchange falls from 100% at short range to 11% at long range, which is the inverse of the crystal's electronic permittivity, and is half way between at 0.4 Å. Where a band edge is made of d levels whose shell isn't full, DD-RSH-CAM's gap can be far too wide: by 1 to 3 eV in the monoxides from MnO to NiO (Liu et al., 2020, J. Phys.: Condens. Matter 32, 015502). In our tests it is 0.7 eV too wide in TiO₂, whose shell is empty, and in LiCoO₂, whose cobalt has no moment, it is 6.5 eV where HSE06 gives 4.2. In our tests DD-RSH-CAM gives Cu₂O its measured gap, but makes those of CuCl, CuBr and CuI 0.5 to 0.8 eV too wide.", "Its levels in DD-RSH-CAM aren't settled, since not every run finished soundly.", "Counting from the valence-band top, the study from r²SCAN's energies, in HSE06's gap of 1.9 eV, has (+1/0) at 1.61 eV. That puts (+1/0) 0.34 eV below HSE06's conduction-band bottom.", "These further numbers aren't settled. By DD-RSH-CAM's own states, at +1 and 0, (+1/0) lies 1.20 eV above the valence-band top."]}, "run_times": {"this_property": ["Our DFT code, r²SCAN DFPT permittivity and Born charges with their ground state (8 atoms, 147 k-points, further k-points of its own for the field's response): 13 s on 16 vCPUs (Intel Xeon).", "Our DFT code, RPA@r²SCAN dielectric matrix at one q-point with its ground state (8 atoms, 4 k-points, 653 empty bands, 150 eV screening cutoff): 14 s on 16 vCPUs (Intel Xeon).", "Our DFT code, DD-RSH-CAM single point (8 atoms, 5×5×5 k-mesh): 70 s on 16 vCPUs (Intel Xeon).", "Our DFT code, DD-RSH-CAM's screened stand-in single point with band energies (8 atoms, 5×5×5 k-mesh, bands at 4 k-points): 83 s on 16 vCPUs (Intel Xeon).", "Our DFT code, r²SCAN single point (8 atoms, 75 k-points): 9 s on 4 vCPUs (Intel Xeon).", "Our DFT code, HSE06 single point with band energies (8 atoms, 5×5×5 k-mesh, bands at 4 k-points): 45 s on 16 vCPUs (AMD EPYC).", "Our DFT code, r²SCAN single point with band energies (8 atoms, 147 k-points, bands at 4 k-points): 10 s on 4 vCPUs (Intel Xeon).", "Our DFT code, r²SCAN DFPT Γ-point phonons, permittivity and Born charges with their ground state (8 atoms, 147 k-points, further k-points of its own for the field's response): 55 s on 16 vCPUs (Intel Xeon).", "pydefect, finite-size charge corrections, 13 runs: 2 to 3 s each on 4 vCPUs, summing to 29 s.", "Its runs, timed or not, include those on the perfect crystal, and the semilocal search for the defect's structures."]}}